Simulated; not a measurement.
{"formula": "AgCrO4", "space_group": "P2_1/c", "property": "refractive index and optical absorption", "method": {"name": "r²SCAN by independent particles, moved to HSE06's gap, without excitons, local fields, phonons or spin–orbit coupling", "program": "dft", "known_error": "We have no test on magnets, and in our tests on 54 other crystals with direct gaps over 1.2 eV, it missed the refractive index measured below the gap by 3% on average."}, "notes": ["The onsets share the error of HSE06's gap. We have no test on such magnets, and in our tests on 44 magnetic insulators of 3d metals HSE06 missed the measured gap by 0.7 eV on average.", "Coordinates of k are in the reciprocal axes of the conventional cell.", "The remaining notes are on the crystal's structure and ground state.", "r²SCAN can choose the wrong magnetic order, or give one to a crystal that really has none."], "caution": "Some of these results are doubtful; see the notes after them.", "values": {"refractive_index_at_long_wavelengths": 2.67, "electronic_permittivity": 7.26, "refractive_index_at_589_nm": 2.81, "refractive_index_at_589_nm_by_polarisation": {"along b": 2.32, "nearly perpendicular to the ab plane": 2.64, "at 7° from a": 3.31}, "birefringence_at_long_wavelengths": 0.821, "birefringence_at_589_nm": 0.989, "abbe_number": null, "onset_of_direct_absorption_at_1_per_μm_eV": 1.7, "onset_above_band_gap_eV": 0.04, "onset_of_direct_absorption_at_10_per_μm_eV": 1.71, "direct_absorption_at_589_nm_per_μm": 22, "efficiency_of_an_ideal_solar_cell_0.5_μm_thick_by_direct_absorption_percent": 28.1}, "structure": {"cell": {"a": 5.336, "b": 8.566, "c": 8.67, "beta": 120.44}, "sites": [["Ag", "4e", 0.0489, 0.0029, 0.3215], ["Cr", "4e", 0.3482, 0.7048, 0.6137], ["O", "4e", 0.185, 0.6136, 0.0711], ["O", "4e", 0.165, 0.5938, 0.4404], ["O", "4e", 0.3228, 0.2252, 0.8415], ["O", "4e", 0.3497, 0.6289, 0.7883]], "relaxed_in": "r²SCAN", "starting_structure": "a calculated one from the Materials Project"}, "ground_state": {"method": "r²SCAN", "program": "dft", "energy_above_hull_meV_per_atom": 61, "magnetic_order": "antiferromagnetic"}, "notes_on_the_results": {"notes": ["Every transition is moved up by 1.23 eV, which makes the least direct gap 1.70 eV, as in HSE06. The band gap in HSE06 is 1.66 eV, and without phonons nothing is absorbed between the two.", "The transition across r²SCAN's least direct gap, at the zone-boundary point k = (0.5, 0, 0), is weak: its Kane energy 2|p|²/m is 0.16 eV, as a mean over polarisations. No transition at that point up to 3.0 eV higher has a mean Kane energy of 1 eV. But absorption is strong just above that gap, so the transition across the least direct gap doesn't describe the edge.", "Some polarisation reaches 1 per μm at 1.70 eV, and at 1.89 eV all of them do, a spread of 0.19 eV. The first polarisation lies along c and the last nearly perpendicular to the bc plane, 88° apart.", "Up to 9 eV, the mean ε₂, smoothed by 0.1 eV, has 5 peaks, of which the lowest in energy and the most prominent are 9.3 at 1.8 eV, 3.6 at 3.0 eV, 5.9 at 5.8 eV and 6.3 at 6.7 eV.", "Light of 589 nm lies above the direct gap, so the index there is the real part of a complex one, which we haven't tested and which can change fast with the wavelength. The mean index doesn't rise from 656 nm to 486, where it is 3.08 and 2.32, so it has no Abbe number.", "The mean indices, the absorption, its onsets and the efficiency are from n and k averaged over the three principal polarisations, whose permittivities are the eigenvalues of the complex tensor. The electronic permittivity is the mean of those eigenvalues in the static limit, and so needn't be the mean index squared. At 589 nm the three polarisations have indices of 2.32, 2.61 and 3.50, and coefficients 4πk/λ of 16, 3.9 and 48 per μm. The principal polarisations aren't all linear here, so their indices differ from those of linear ones, which give the birefringence. The onsets that are given for single polarisations are for linear ones, which needn't be these. Where the polarisations differ much, a real film or powder can be far from their mean, depending on its grains' size and orientation.", "Sunlight (AM1.5G) offers 23.6 mA/cm² above the band gap of 1.66 eV, of which a film 500 nm thick on a mirror, with no reflection at its front, absorbs 22.3. With only the radiative loss of a perfect absorber with that gap, a film's efficiency would be 28.1%. That is as uncertain as the absorption near the edge.", "The shift exceeds the gap that it corrects, so the strength of the absorption near the edge is uncertain. Where that absorption is strong, the index is uncertain too, even at long wavelengths. In a magnet one shift for all transitions is crude, and those within an ion's own shell, which colour many such crystals, are missing.", "The remaining notes are on the crystal's structure and ground state.", "The crystal's relaxation moved far from the starting structure.", "Another structure of this formula, one from the Materials Project in space group Cmcm, lies 7 meV per atom below the crystal.", "Without a U, the gap in r²SCAN of a compound with moments on an open d shell can be several times too narrow."]}, "run_times": {"this_property": ["HSE06 single point with band energies (24 atoms, 24 k-points, bands at 6 k-points, spin-polarised): 1.9 min on 16 vCPUs (Intel Xeon).", "r²SCAN single point with independent-particle optics (24 atoms, 120 k-points, 60-point k-mesh for the optics, 207 bands, k·p interpolation between the k-points, spin-polarised): 2.2 min on 16 vCPUs (Intel Xeon).", "r²SCAN single point with independent-particle optics (24 atoms, 120 k-points, 1 k-point for the optics, 48 empty bands, spin-polarised): 2.8 min on 16 vCPUs (Intel Xeon).", "Together these used 1.8 vCPU-hours."]}}